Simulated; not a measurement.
{"formula": "V3Mn2Rh", "space_group": "P4/mmm", "property": "relaxed structure and formation energy", "method": {"name": "r²SCAN", "program": "dft", "known_error": "On magnetic metals in our tests, it missed measured formation enthalpies by 0.08 eV per atom and volumes by 2% on average. Its competing phases and elements may have used any of our builds. Put on one zero, their energies agreed within 0.13 meV per atom in nine of ten, but about one magnetic run in fifty ended in another state."}, "notes": ["A learned potential took the relaxation's first steps, and DFT finished it. No distortion of lower symmetry was looked for, except any that an order of spins or orbitals brings, so the crystal may be unstable against one.", "The hull is built from a list of measured and predicted phases of these elements, in the same method. Most of those were relaxed by a learned potential and then loosely by DFT, which in a few left the potential's cell as it was.", "In our tests the cohesive energies of 22 transition metals missed by 0.4 eV per atom on average, and a compound carries its elements' errors in proportion.", "The states at the Fermi level are averaged over about 0.1 eV.", "A label such as V1 counts that element's sites, in the structure's order.", "The formation energy is relative to bcc V, antiferromagnetic δ-Mn (lower in r²SCAN than its usual form) and fcc Rh.", "Our list of phases has no other structure of this formula, so none was compared.", "r²SCAN can give a metal moments that are too large, or that the real one lacks, and can choose the wrong order.", "r²SCAN's large moments on V made several metals' volumes over 5% too large in our tests."], "structure": {"cell": {"a": 2.973, "c": 9.171}, "sites": [["V", "1a", 0, 0, 0], ["V", "2g", 0, 0, 0.3259], ["Mn", "2h", 0.5, 0.5, 0.1623], ["Rh", "1d", 0.5, 0.5, 0.5]], "relaxed_in": "r²SCAN", "before_relaxation": {"source": "a calculated one from the Alexandria database", "space_group": "P4/mmm", "cell": {"a": 2.864, "c": 9.163}, "sites": [["V", "1a", 0, 0, 0], ["V", "2g", 0, 0, 0.3113], ["Mn", "2h", 0.5, 0.5, 0.1573], ["Rh", "1d", 0.5, 0.5, 0.5]]}}, "values": {"formation_energy_eV_per_atom": -0.253, "energy_above_hull_meV_per_atom": 60, "cohesive_energy_eV_per_atom": 4.57, "band_gap_eV": 0.0, "states_at_fermi_level_per_eV_per_atom": 0.62, "unenhanced_sommerfeld_coefficient_mJ_per_K2_per_mol_of_atoms": 1.46, "density_g_per_cm3": 7.49, "volume_Å3_per_atom": 13.51, "magnetic_order": "ferrimagnetic", "kind_of_order_is_decided_in_this_method": true, "net_moment_μB_per_formula_unit": 0.72, "dimensions_of_bonding": 3, "is_polar": false, "nearest_neighbours_Å": {"V–Mn": 2.58, "V–Rh": 2.64}, "neighbours": {"V1": "8 Mn at 2.58 Å and 6 V (4 at 2.97 and 2 at 2.99 Å)", "V2": "4 Mn at 2.58 Å, 4 Rh at 2.64 Å and 6 V (4 at 2.97, 1 at 2.99 and 1 at 3.19 Å)", "Mn": "8 V at 2.58 Å, 5 Mn (4 at 2.97 and 1 at 2.98 Å) and 1 Rh at 3.10 Å", "Rh": "8 V at 2.64 Å, 4 Rh at 2.97 Å and 2 Mn at 3.10 Å"}, "lowest_mixture_of_other_formulas": [{"formula": "VMn", "space_group": "Pm-3m", "share_of_atoms": 0.4, "formation_energy_eV_per_atom": -0.224, "structure_is_from": "the Materials Project"}, {"formula": "V3Rh", "space_group": "Pm-3n", "share_of_atoms": 0.4, "formation_energy_eV_per_atom": -0.365, "structure_is_from": "the Materials Project"}, {"formula": "Mn2Rh", "space_group": "Cmcm", "share_of_atoms": 0.2, "formation_energy_eV_per_atom": -0.39, "structure_is_from": "Alexandria"}], "energy_above_that_mixture_meV_per_atom": 60}, "run_times": {"relaxation_and_ground_state": ["The learned potential PET-OMat, first guess at the structure, which DFT may not use (6 atoms): 16 s on 4 vCPUs (AMD EPYC).", "r²SCAN single point (6 atoms, 128 k-points, spin-polarised): 75 s on 4 vCPUs (AMD EPYC).", "r²SCAN relaxation, 2 runs (6 atoms, 486 k-points): 12 s (7 steps) and 29 s (spin-polarised, 8 steps) on 4 vCPUs (AMD EPYC).", "r²SCAN relaxation (12 atoms, 256 k-points, spin-polarised, 10 steps): 38 s on 16 vCPUs (AMD EPYC).", "r²SCAN single point, 22 runs: from 9 s (6 atoms, 588 k-points, light settings) to 74 s (12 atoms, 294 k-points, spin-polarised, light settings) on 4 vCPUs (AMD EPYC), summing to 10 min.", "r²SCAN single point, 13 runs (12 atoms, spin-polarised): from 12 s (576 k-points) to 34 s (400 k-points, light settings) on 16 vCPUs (AMD EPYC), summing to 4.7 min.", "r²SCAN single point with band energies (6 atoms, 1,152 k-points, bands at 247 k-points, spin-polarised): 12 s on 16 vCPUs (AMD EPYC).", "Together these used 2.3 vCPU-hours."]}}